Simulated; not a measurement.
{"formula": "NaCaSmBr6", "space_group": "P-31c", "property": "relaxed structure and formation energy", "method": {"name": "r²SCAN+rVV10", "program": "our DFT code"}, "notes": ["A learned potential took the relaxation's first steps, and DFT finished it. No distortion of lower symmetry was looked for, except any that an order of spins or orbitals brings, so the crystal may be unstable against one.", "The hull is built from a list of measured and predicted phases of these elements, in the same method. Most of those were relaxed by a learned potential and then loosely by DFT, which in a few left the potential's cell as it was.", "The formation energy is relative to bcc Na, fcc Ca, rhombohedral Sm and solid Br₂.", "Our list of phases has no other structure of this formula, so none was compared.", "Sm is calculated as trivalent, with its 4f electrons held in the core, so their moment and levels are left out. Its PAW file is pslibrary's, regenerated with an added f projector that was set by agreement with VASP.", "Holding 4f in the core leaves false steps in formation energy from one lanthanide to the next. The energy above the hull mostly cancels these steps. A frozen 4f shell overstates the lanthanides' contraction. In our r²SCAN tests against measured cells, insulators' volumes were typically 2% too large with Pr or Nd and 1 to 2% too small with Dy to Tm, against 0.5% too large with Y, La or Lu. Sm's empty 4f level may really lie below the conduction band, and narrow the gap.", "The gap in r²SCAN+rVV10 is usually too narrow, unless a real 4f level lies inside it."], "structure": {"cell": {"a": 7.251, "c": 12.828}, "sites": [["Na", "2b", 0, 0, 0], ["Ca", "2c", "1/3", "2/3", 0.25], ["Sm", "2d", "2/3", "1/3", 0.25], ["Br", "12i", 0.0029, 0.3477, 0.6247]], "relaxed_in": "r²SCAN+rVV10", "before_relaxation": {"source": "a calculated one from the Alexandria database", "space_group": "P-31c", "cell": {"a": 7.398, "c": 13.297}, "sites": [["Na", "2b", 0, 0, 0], ["Ca", "2c", "1/3", "2/3", 0.25], ["Sm", "2d", "2/3", "1/3", 0.25], ["Br", "12i", 0.0044, 0.3529, 0.6285]]}}, "values": {"formation_energy_eV_per_atom": -2.107, "energy_above_hull_meV_per_atom": 22, "band_gap_eV": 4.39, "gap_is_direct": false, "least_direct_gap_eV": 4.52, "density_g_per_cm3": 3.94, "volume_Å3_per_atom": 32.45, "magnetic_order_without_4f_moments": "none", "dimensions_of_bonding": 3, "is_polar": false, "nearest_neighbours_Å": {"Sm–Br": 2.85, "Ca–Br": 2.88, "Na–Br": 2.98}, "neighbours": {"Na": "6 Br at 2.98 Å [NaBr₆ octahedron, angles 86 to 94°]", "Ca": "6 Br at 2.88 Å [CaBr₆ octahedron, angles 86 to 92°]", "Sm": "6 Br at 2.85 Å [SmBr₆ octahedron]", "Br": "1 Sm at 2.85 Å, 1 Ca at 2.88 Å and 1 Na at 2.98 Å"}, "lowest_mixture_of_other_formulas": [{"formula": "SmBr3", "space_group": "Cmcm", "share_of_atoms": 0.444, "formation_energy_eV_per_atom": -2.167, "structure_is_from": "the Materials Project"}, {"formula": "CaBr2", "space_group": "R-3m", "share_of_atoms": 0.333, "formation_energy_eV_per_atom": -2.298, "structure_is_from": "Alexandria"}, {"formula": "NaBr", "space_group": "Fm-3m", "share_of_atoms": 0.222, "formation_energy_eV_per_atom": -1.8, "structure_is_from": "the Materials Project"}], "energy_above_that_mixture_meV_per_atom": 22}, "notes_on_the_results": {"notes": ["Through its 6 Br, Na shares corners with 6 Ca and 6 Sm. Through its 6 Br, Ca shares edges with 3 Sm, and corners with 6 Na. Through its 6 Br, Sm shares edges with 3 Ca, and corners with 6 Na.", "The CaBr₂ in the mixture lies 7 meV per atom below a measured form, which is in space group Pnnm (COD 4031227).", "No moments survive from a start with parallel spins.", "The band gap is indirect, from Γ to M. The least direct gap lies at M."], "on_the_method": {"known_error": "On compounds with a large volume per atom in our tests, it missed measured formation enthalpies by 0.06 eV per atom and volumes by 1.7% on average. Its competing phases and elements may have used any of our builds. Put on one zero, their energies agreed within 0.13 meV per atom in nine of ten, but about one magnetic run in fifty ended in another state."}}, "run_times": {"relaxation_and_ground_state": ["The learned potential PET-OMat, first guess at the structure, which DFT may not use (18 atoms): 13 s on 4 vCPUs (AMD EPYC).", "Our DFT code, r²SCAN+rVV10 single point, 2 runs (18 atoms): 6 s (75 k-points) and 11 s (32 k-points, spin-polarised) on 16 vCPUs (Intel Xeon).", "Our DFT code, r²SCAN+rVV10 relaxation (18 atoms, 32 k-points, 6 steps): 14 s on 16 vCPUs (Intel Xeon).", "Our DFT code, r²SCAN+rVV10 single point with band energies, 2 runs (18 atoms, 32 k-points): 12 s (bands at 25 k-points) and 17 s (bands at 9 k-points) on 16 vCPUs (Intel Xeon).", "Together these used 17 vCPU-minutes."]}}